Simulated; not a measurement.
{"formula": "NaIO4", "space_group": "I4_1/a", "property": "relaxed structure and ground state", "method": {"name": "revPBE", "program": "dft", "in_general": "The crystal is relaxed with density functional theory in a plane-wave PAW code, using revPBE, a GGA functional, with spin. DFT starts from a learned potential's guess (PET-MAD or PET-OMat) where that lies near the starting structure, and from the starting structure too where the guess goes far. A few collinear magnetic orders are tried wherever a moment survives, and the relaxation keeps the starting symmetry unless such an order lowers it. All this is at 0 K, for perfectly ordered crystals, without zero-point energy, spin–orbit coupling, a Hubbard U or long-range dispersion forces."}, "structure": {"origin_choice": 2, "cell": {"a": 5.561, "c": 12.913}, "sites": [["Na", "4a", 0, 0.25, 0.125], ["I", "4b", 0, 0.25, 0.625], ["O", "16f", 0.1417, 0.0176, 0.7011]], "relaxed_in": "revPBE", "starting_structure": "a measured one from the Crystallography Open Database", "before_relaxation": {"space_group": "I4_1/a", "origin_choice": 2, "cell": {"a": 5.337, "c": 11.947}, "sites": [["Na", "4a", 0, 0.25, 0.125], ["I", "4b", 0, 0.25, 0.625], ["O", "16f", 0.1501, 0.0159, 0.7056]]}}, "values": {"volume_Å3_per_atom": 16.64, "density_g_per_cm3": 3.56, "formation_energy_eV_per_atom": -0.481, "band_gap_eV": 2.09, "least_direct_gap_eV": 2.15, "magnetic_order": "none"}, "measured": ["Measured at an unlisted temperature: a = 5.337 Å and c = 11.947 Å (Kálmán and Cruickshank, Acta Crystallographica B 26, 1782, 1970; COD 2106357). The relaxed volume is 17.4% larger. In the measured cell, the relaxed fractional coordinates put every atom within 0.08 Å of its measured place."], "notes_on_the_results": {"notes": ["Relaxed NaIO₄: space group I4_1/a, 12 atoms in the primitive cell, 16.64 Å³ per atom, 3.56 g/cm³", "Neighbours: Na has 8 O (4 at 2.67 and 4 at 2.81 Å) [NaO₈ triangular dodecahedron]. I has 4 O at 1.80 Å [IO₄ tetrahedron, angles 107 to 114°]. O has 1 I at 1.80 Å and 2 Na at 2.67 and 2.81 Å.", "Formation energy: −0.481 eV per atom, from bcc Na (space group Im-3m), solid I₂ (space group Cmce) and O₂ molecules.", "Magnetism: no moments survive from a start with parallel spins.", "Band gap (revPBE): 2.09 eV, indirect, from a point near k = (0.17, 0.33, 0) to Γ. The least direct gap is 2.15 eV, at Γ. Here k is in the reciprocal axes of the conventional cell."]}, "run_times": {"this_calculation": ["revPBE single point (12 atoms, 75 k-points, spin-polarised): 4 s on 4 vCPUs (AMD EPYC).", "revPBE relaxation, 2 runs (12 atoms): 20 s (75 k-points, 11 steps) and 26 s (4×4×4 k-mesh, 8 steps) on 4 vCPUs.", "revPBE relaxation (12 atoms, 200 k-points, 2 steps): 6 s on 16 vCPUs (AMD EPYC).", "revPBE single point with band energies, 2 runs (12 atoms, 4×4×4 k-mesh): 3 s (bands at 13 k-points) and 7 s (bands at 45 k-points) on 4 vCPUs.", "Together these used 5.6 vCPU-minutes."]}}